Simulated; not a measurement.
{"material": "amorphous B₅₄Si₄₆ oxide", "family": "silicate glasses and oxynitrides", "design": {"base": "B", "second": "Si", "second_percent": 46, "third": null, "third_percent": 0, "fourth": null, "fourth_percent": 0, "nitrogen": 0}, "nominal_atomic_percent": {"B": 19.78, "O": 63.37, "Si": 16.85}, "method": "One cell of this glass, which learned potentials quenched from the melt and DFT then relaxed. One cell's values scatter about the glass's. Springs kept the hot anions from pairing. So fast a quench leaves more disorder than a real glass has, and the composition may really crystallise or unmix. VASP then calculated the cells in r²SCAN+rVV10 at one k-point, without spin. A cell counts as relaxed if no force is over 0.15 eV/Å. A learned potential proposes how the ions follow a strain or a field, and directions in which it slides are pinned. That can leave one cell's modulus a fifth too high. The moduli are Voigt's averages, an upper bound. Neighbours are counted within 1.32 times the cation's usual distance to its three nearest anions, and their means are over the cations. The mean bond length averages each kind of bond's median. The formation energy is from the elements' crystals and molecules, whose runs had their own cutoff and k-meshes, with no correction. The electrons' responses are plain r²SCAN's. The spectrum is of independent electrons on a finer mesh, with the empty bands raised by HSE06's shift. Tauc's line is fitted where α is 30,000 to 200,000 per cm, and no gap is given where it ends well below the cells' lowest transitions. The index is at 633 nm, from ε∞ in a finite field, with that spectrum's dispersion.", "check_against_measurements": {"summary": "Against measurements on dense films and bulk glasses of oxides and oxynitrides, this method's mean error, and its root-mean-square error in a change, were: density 1% low and 5% (45 cases); Young's modulus 18% low and 21% (29 cases); index 1% high and 3% (34 cases); dielectric constant κ 3% low and 37% (76 cases); Tauc gap 13% low and 23% (31 cases, and 1 with no value). Over amorphous materials of all sorts, they were 1% high and 2% for 50 bond lengths, and 1% high and 13% for 53 coordination numbers. No formation energy or thermal conductivity was compared.", "properties": {"density": {"bar": "met", "least_change_taken_as_resolved": "12%"}, "Young's modulus": {"bar": "missed, with an error in a change of 21% (23% among films), against a bar of 11% and 64% for predicting no change", "least_change_taken_as_resolved": "26%"}, "refractive index": {"bar": "missed, with an error in a change of 4.1% among films, against a bar of 3.5% and 19% for predicting no change", "least_change_taken_as_resolved": "7%"}, "dielectric constant κ": {"bar": "missed, with an error in a change of 37% (45% among films), against a bar of 15% and 90% for predicting no change", "least_change_taken_as_resolved": "57%"}, "Tauc gap": {"bar": "missed, with an error in a change of 23%, against a bar of 9% and 39% for predicting no change", "least_change_taken_as_resolved": "26%"}, "mean bond length": {"bar": "missed, with an error in a change of 2.7% among films, against a bar of 2% and 22% for predicting no change", "least_change_taken_as_resolved": "4%"}, "mean coordination number": {"bar": "missed, with an error in a change of 13% (15% among films), against a bar of 10% and 69% for predicting no change", "least_change_taken_as_resolved": "17%"}}}, "atoms_in_the_cell": {"B": 20, "O": 64, "Si": 17}, "density_g_per_cm3": 1.99, "youngs_modulus_gpa": 34.786, "mean_coordination": 3.459, "mean_bond_length_angstrom": 1.5, "formation_energy_ev_per_atom": -2.739, "bulk_modulus_gpa": 26.824, "shear_modulus_gpa": 13.547, "failures": [], "structure_from_the_learned_potential": {"cubic_cell_side_angstrom": 11.266, "positions_angstrom": {"B": [[7.038, 5.752, 4.891], [4.291, 3.977, 10.141], [8.08, 3.446, 5.573], [9.979, 10.901, 10.989], [1.145, 7.037, 3.528], [10.18, 7.229, 3.935], [4.542, 3.938, 7.643], [2.598, 10.18, 8.641], [8.762, 6.781, 10.914], [8.854, 6.963, 5.927], [4.598, 8.467, 0.199], [9.875, 1.361, 7.391], [6.525, 0.963, 8.859], [5.384, 3.223, 0.975], [3.044, 6.099, 2.237], [10.481, 3.83, 5.451], [0.618, 5.398, 9.902], [2.2, 1.595, 1.019], [1.075, 1.64, 7.329], [5.578, 6.294, 2.981]], "O": [[0.022, 7.781, 3.306], [4.708, 5.279, 7.366], [8.874, 0.652, 6.783], [8.78, 3.895, 2.172], [9.746, 7.674, 5.148], [3.49, 7.682, 0.001], [8.415, 4.387, 8.617], [9.369, 3.299, 6.031], [9.529, 6.166, 3.348], [3.101, 1.029, 1.867], [4.384, 6.024, 2.396], [1.457, 6.479, 10.015], [7.148, 2.093, 9.298], [9.679, 2.106, 8.524], [8.759, 6.864, 9.552], [3.542, 7.27, 8.688], [2.213, 5.895, 6.906], [1.986, 1.001, 11.087], [4.557, 3.435, 8.918], [5.402, 9.407, 7.838], [4.893, 8.881, 1.456], [9.311, 6.387, 7.071], [6.968, 11.188, 5.137], [8.873, 3.141, 10.891], [0.854, 4.309, 10.7], [11.128, 1.227, 6.859], [10.847, 5.397, 9.024], [5.186, 2.619, 2.179], [1.508, 2.715, 1.417], [2.289, 7.097, 2.804], [1.31, 1.768, 8.678], [7.737, 4.586, 4.947], [8.831, 10.324, 10.435], [6.521, 7.043, 2.296], [10.122, 10.338, 0.999], [7.188, 2.456, 5.758], [4.527, 10.193, 5.438], [6.205, 9.142, 3.733], [11.203, 4.854, 1.794], [5.206, 0.186, 3.173], [4.124, 7.697, 6.247], [7.55, 6.853, 5.505], [2.479, 5.146, 1.437], [0.211, 4.306, 6.252], [6.071, 0.017, 9.727], [8.43, 5.641, 0.29], [4.432, 3.185, 11.259], [1.354, 10.503, 9.094], [3.635, 10.393, 9.506], [10.784, 0.522, 10.383], [9.157, 7.849, 0.386], [2.544, 4.07, 5.034], [4.384, 3.05, 6.629], [5.861, 5.772, 4.199], [1.027, 6.158, 4.579], [2.805, 9.736, 7.365], [2.058, 1.862, 6.407], [7.51, 9.462, 1.486], [3.738, 1.911, 4.333], [5.457, 8.803, 10.439], [3.82, 5.24, 10.278], [6.554, 3.884, 0.721], [10.59, 3.853, 4.096], [6.329, 0.744, 7.527]], "Si": [[1.037, 0.657, 9.841], [4.23, 9.263, 6.712], [4.275, 1.467, 2.879], [8.538, 2.912, 9.317], [5.71, 10.522, 4.386], [5.195, 9.969, 9.345], [10.005, 4.699, 2.854], [7.364, 0.935, 6.306], [9.334, 5.73, 8.544], [8.816, 9.404, 0.56], [1.509, 5.115, 5.685], [3.671, 6.519, 7.259], [6.312, 8.655, 2.211], [3.065, 6.649, 10.098], [1.21, 4.241, 1.021], [8.142, 4.115, 0.701], [3.184, 2.691, 5.607]]}}, "structure_relaxed_by_dft": {"cubic_cell_side_angstrom": 11.275, "positions_angstrom": {"B": [[7.029, 5.774, 4.907], [4.299, 3.97, 10.138], [8.077, 3.461, 5.594], [9.997, 10.912, 10.989], [1.146, 7.045, 3.524], [10.18, 7.216, 3.933], [4.564, 3.941, 7.633], [2.609, 10.186, 8.644], [8.754, 6.785, 10.934], [8.84, 6.97, 5.942], [4.608, 8.455, 0.201], [9.88, 1.397, 7.413], [6.522, 0.963, 8.867], [5.393, 3.23, 0.977], [3.045, 6.111, 2.225], [10.487, 3.832, 5.475], [0.601, 5.412, 9.915], [2.219, 1.595, 1.012], [1.076, 1.649, 7.324], [5.582, 6.297, 2.968]], "O": [[0.012, 7.77, 3.298], [4.739, 5.285, 7.36], [8.856, 0.692, 6.838], [8.778, 3.879, 2.184], [9.753, 7.643, 5.153], [3.507, 7.662, 11.274], [8.395, 4.393, 8.635], [9.369, 3.308, 6.055], [9.534, 6.149, 3.347], [3.122, 1.031, 1.863], [4.387, 6.038, 2.387], [1.458, 6.485, 10.007], [7.173, 2.078, 9.304], [9.711, 2.139, 8.553], [8.708, 6.866, 9.57], [3.559, 7.263, 8.692], [2.239, 5.885, 6.909], [2.006, 1.005, 11.084], [4.584, 3.438, 8.911], [5.416, 9.412, 7.844], [4.898, 8.88, 1.46], [9.282, 6.382, 7.085], [6.983, 11.197, 5.154], [8.877, 3.147, 10.912], [0.844, 4.321, 10.713], [11.125, 1.26, 6.859], [10.815, 5.427, 9.064], [5.194, 2.628, 2.183], [1.523, 2.713, 1.406], [2.29, 7.107, 2.795], [1.318, 1.771, 8.676], [7.744, 4.617, 4.997], [8.836, 10.337, 10.435], [6.534, 7.051, 2.291], [10.132, 10.338, 0.993], [7.185, 2.464, 5.759], [4.547, 10.198, 5.436], [6.228, 9.154, 3.731], [11.208, 4.824, 1.805], [5.231, 0.192, 3.177], [4.14, 7.703, 6.249], [7.526, 6.884, 5.523], [2.472, 5.153, 1.432], [0.212, 4.325, 6.265], [6.075, 0.006, 9.733], [8.449, 5.645, 0.316], [4.451, 3.183, 11.26], [1.365, 10.525, 9.09], [3.642, 10.355, 9.525], [10.808, 0.521, 10.391], [9.164, 7.861, 0.381], [2.533, 4.065, 5.024], [4.379, 3.06, 6.616], [5.867, 5.775, 4.188], [1.046, 6.168, 4.58], [2.824, 9.754, 7.361], [2.06, 1.864, 6.402], [7.509, 9.476, 1.473], [3.744, 1.906, 4.328], [5.474, 8.792, 10.451], [3.8, 5.222, 10.274], [6.555, 3.909, 0.725], [10.589, 3.852, 4.118], [6.299, 0.767, 7.531]], "Si": [[1.048, 0.664, 9.844], [4.246, 9.27, 6.711], [4.293, 1.467, 2.878], [8.547, 2.922, 9.336], [5.733, 10.532, 4.389], [5.209, 9.959, 9.359], [10.008, 4.679, 2.861], [7.353, 0.948, 6.323], [9.307, 5.745, 8.561], [8.822, 9.416, 0.553], [1.515, 5.122, 5.685], [3.694, 6.52, 7.26], [6.323, 8.662, 2.209], [3.067, 6.641, 10.099], [1.21, 4.238, 1.022], [8.145, 4.12, 0.714], [3.182, 2.69, 5.596]]}}, "run_times": ["melt and quench on the learned potential PET-MAD-S 1.6 (with VASP's single points, to correct its pressure), 4 runs (101 atoms): 3,390 to 6,056 s each on 4 vCPUs (Intel Xeon).", "r²SCAN+rVV10 relaxation in VASP, 6 runs (101 atoms): 300 to 883 s each on 16 vCPUs (AMD EPYC, Intel Xeon).", "r²SCAN response to a field in VASP, 4 runs (101 atoms): 978 to 1,781 s each on 16 vCPUs (AMD EPYC).", "r²SCAN response to a field in VASP (again, by damped steps, as the Born charges had missed their sum rule), 3 runs (101 atoms): 947 to 2,632 s each on 16 vCPUs (AMD EPYC, Intel Xeon).", "r²SCAN+rVV10 force constants in VASP, 4 runs (101 atoms): 482 to 692 s each on 16 vCPUs (AMD EPYC).", "r²SCAN+rVV10 elastic constants in VASP, 6 runs (101 atoms): 639 to 1,399 s each on 16 vCPUs (AMD EPYC, Intel Xeon).", "HSE06 levels in VASP, 4 runs (101 atoms): 107 to 154 s each on 16 vCPUs (AMD EPYC, Intel Xeon).", "r²SCAN optical spectrum in VASP, 4 runs (101 atoms): 340 to 765 s each on 16 vCPUs (AMD EPYC, Intel Xeon).", "melt and quench on the learned potential PET-MAD-S 1.6, 2 runs (101 atoms): 5,124 to 10,803 s each on 4 vCPUs (AMD EPYC)."]}